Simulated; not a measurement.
{"series": "ZrO2 with 1 X on cation sites and 1 anion vacancy, in a cell of 32 formula units, as a (111) film at 0% strain", "what_changes": "the element X", "about": "These values are gathered from the members' own records, and the series may have further members that aren't given here. A pair of members is compared in the methods that have both. The methods disagree on it if two put it in opposite orders, each by more than any stated margin, and it's otherwise too close to tell if one is within that margin. Signs are counted likewise. A percentage is null where the mean size is within the margin. Agreement between methods doesn't show that they're right.", "quantities": [{"quantity": "the monoclinic (P2₁/c) phase's energy over that of the polar phase in the film's named orientation, in meV per formula unit"}, {"quantity": "the tetragonal (P4₂/nmc) phase's energy over that of the polar phase in the film's named orientation, in meV per formula unit"}, {"quantity": "the best-oriented polar phase's energy over that of the polar phase in the film's named orientation, in meV per formula unit"}, {"quantity": "the polar phase's gap, in eV", "methods_and_checks": ["DFT, from structures that the learned potential PET-MAD proposed. Each semilocal functional has its own relaxations, and any other method is a single point on those of r²SCAN+rVV10. A film is a bulk cell, strained from its own composition's stress-free polar phase. The gap counts a defect's level. The nearest checks against measurements follow. The HSE06 gap, against a film of Hf0.5Zr0.5O2: 6% too high on 1 value (mark 10%). This met our marks."], "agreement": {"margin": 0.03, "all methods": {"on_each_pair's_order": {"agree": 11, "disagree": 0, "too_close_to_tell": 4}}, "r²SCAN against r²SCAN+rVV10": {"on_each_pair's_order": {"agree": 13, "disagree": 0, "too_close_to_tell": 2}, "mean_difference": 0.0517, "mean_absolute_difference_as_percent_of_the_mean_size": 1.3}, "PBEsol against r²SCAN+rVV10": {"on_each_pair's_order": {"agree": 11, "disagree": 0, "too_close_to_tell": 4}, "mean_difference": -0.422, "mean_absolute_difference_as_percent_of_the_mean_size": 10.6}, "LDA against r²SCAN+rVV10": {"on_each_pair's_order": {"agree": 12, "disagree": 0, "too_close_to_tell": 3}, "mean_difference": -0.44, "mean_absolute_difference_as_percent_of_the_mean_size": 11.0}, "HSE06 against r²SCAN+rVV10": {"on_each_pair's_order": {"agree": 12, "disagree": 0, "too_close_to_tell": 3}, "mean_difference": 1.13, "mean_absolute_difference_as_percent_of_the_mean_size": 28.3}}}, {"quantity": "the barrier to uniform reversal by the tetragonal structure, in meV per formula unit"}, {"quantity": "the barrier to uniform reversal across the cation planes, in meV per formula unit"}, {"quantity": "the barrier on the lowest free path found, in meV per formula unit"}, {"quantity": "the polarisation that reverses by the tetragonal structure, in μC/cm²", "methods_and_checks": ["DFT, from structures that the learned potential PET-MAD proposed. Each semilocal functional has its own relaxations, and any other method is a single point on those of r²SCAN+rVV10. A film is a bulk cell, strained from its own composition's stress-free polar phase. The nearest checks against measurements follow, for r²SCAN+rVV10. The polarisation by the tetragonal route, against spontaneous ones inferred from Y-doped HfO2 films: 12% off on 3 values (mark 20%). This met our marks. That polarisation, against √3 times the remanent one of (111) HfO2 films with Ce, Y or Zr: 2.1 times as large on 5 values (mark 20%); the changes are 46% off; 2 of 2 go the right way. This missed our marks. A remanent value counts only the part of a film that is polar and switches."], "agreement": {"margin": 0.3, "all methods": {"on_each_pair's_order": {"agree": 3, "disagree": 0, "too_close_to_tell": 7}}, "r²SCAN against r²SCAN+rVV10": {"on_each_pair's_order": {"agree": 3, "disagree": 0, "too_close_to_tell": 7}, "mean_difference": -1.92, "mean_absolute_difference_as_percent_of_the_mean_size": 3.9}, "PBEsol against r²SCAN+rVV10": {"on_each_pair's_order": {"agree": 5, "disagree": 0, "too_close_to_tell": 5}, "mean_difference": 0.72, "mean_absolute_difference_as_percent_of_the_mean_size": 1.5}, "LDA against r²SCAN+rVV10": {"on_each_pair's_order": {"agree": 5, "disagree": 0, "too_close_to_tell": 5}, "mean_difference": 2.36, "mean_absolute_difference_as_percent_of_the_mean_size": 4.8}}}, {"quantity": "the polarisation that reverses across the cation planes, in μC/cm²", "methods_and_checks": ["DFT, from structures that the learned potential PET-MAD proposed. Each semilocal functional has its own relaxations, and any other method is a single point on those of r²SCAN+rVV10. A film is a bulk cell, strained from its own composition's stress-free polar phase. The nearest checks against measurements follow, for r²SCAN+rVV10. The polarisation by the tetragonal route, against spontaneous ones inferred from Y-doped HfO2 films: 12% off on 3 values (mark 20%). This met our marks. That polarisation, against √3 times the remanent one of (111) HfO2 films with Ce, Y or Zr: 2.1 times as large on 5 values (mark 20%); the changes are 46% off; 2 of 2 go the right way. This missed our marks. A remanent value counts only the part of a film that is polar and switches."], "agreement": {"margin": 0.3, "all methods": {"on_each_pair's_order": {"agree": 14, "disagree": 0, "too_close_to_tell": 1}}, "r²SCAN against r²SCAN+rVV10": {"on_each_pair's_order": {"agree": 14, "disagree": 0, "too_close_to_tell": 1}, "mean_difference": 1.43, "mean_absolute_difference_as_percent_of_the_mean_size": 2.2}, "PBEsol against r²SCAN+rVV10": {"on_each_pair's_order": {"agree": 14, "disagree": 0, "too_close_to_tell": 1}, "mean_difference": 0.0333, "mean_absolute_difference_as_percent_of_the_mean_size": 0.2}, "LDA against r²SCAN+rVV10": {"on_each_pair's_order": {"agree": 14, "disagree": 0, "too_close_to_tell": 1}, "mean_difference": 0.0667, "mean_absolute_difference_as_percent_of_the_mean_size": 0.3}}}]}